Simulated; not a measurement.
{"formula": "YCo2GeN", "space_group": "Cmcm", "property": "Bader charges", "method": {"name": "r²SCAN, with Bader's analysis of the density", "program": "our DFT code", "known_error": "In our tests on over 100 crystals, our DFT code's and VASP's mean charges of an element differed by 0.01 e in the median, and by about 0.3 e at most, in perchlorates, where our DFT code's match a calculation with all the electrons."}, "notes": ["A Bader charge is not an oxidation state: in a salt it's usually smaller, and in an alloy it also counts how the atoms share the space.", "Our own script averages the atoms' charges, and gives any maximum of the density on a bond between two like atoms of a non-metal or metalloid to those atoms.", "Electrons between the atoms, as in an electride, count as an atom's unless the density has a maximum there.", "The remaining notes are on the crystal's structure and ground state.", "r²SCAN can give a metal moments that are too large, or that the real one lacks, and can choose the wrong order.", "r²SCAN puts the magnetic metals Cr, Fe and Co too low in energy beside many of their compounds, so this crystal's energy above the hull may be too high."], "caution": "The crystal's structure or ground state is in some doubt; see the notes after the results.", "values": {"mean_charges_e": {"Y": 1.85, "Co": 0.06, "Ge": -0.39, "N": -1.58}, "mean_basin_volumes_Å3": {"Y": 13.5, "Co": 12.3, "Ge": 16.2, "N": 12.2}}, "structure": {"cell": {"a": 3.544, "b": 10.973, "c": 6.841}, "sites": [["Y", "4c", 0, 0.4599, 0.25], ["Co", "8f", 0, 0.162, 0.0522], ["Ge", "4c", 0, 0.7332, 0.25], ["N", "4a", 0, 0, 0]], "relaxed_in": "r²SCAN", "starting_structure": "a calculated one from the Alexandria database"}, "ground_state": {"method": "r²SCAN", "program": "our DFT code", "energy_above_hull_meV_per_atom": 121, "magnetic_order": "antiferromagnetic", "kind_of_order_is_decided_in_this_method": false}, "notes_on_the_results": {"notes": ["The remaining notes are on the crystal's structure and ground state.", "The magnetic order is undecided, since the lowest states are too close to rank with confidence."]}, "run_times": {"this_property": ["Our DFT code, r²SCAN single point with Bader charges (20 atoms, 384 k-points, spin-polarised): 6.3 min on 16 vCPUs (Intel Xeon)."]}}